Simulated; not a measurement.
{"formula": "Ca2AuZn6", "space_group": "P-3m1", "property": "Bader charges", "method": {"name": "r²SCAN, with Bader's analysis of the density", "program": "our DFT code", "known_error": "In our tests on over 100 crystals, our DFT code's and VASP's mean charges of an element differed by 0.01 e in the median, and by about 0.3 e at most, in perchlorates, where our DFT code's match a calculation with all the electrons."}, "notes": ["A Bader charge is not an oxidation state: in a salt it's usually smaller, and in an alloy it also counts how the atoms share the space.", "Our own script averages the atoms' charges, and gives any maximum of the density on a bond between two like atoms of a non-metal or metalloid to those atoms.", "Electrons between the atoms, as in an electride, count as an atom's unless the density has a maximum there.", "The values leave out spin–orbit coupling."], "structure": {"cell": {"a": 5.627, "c": 6.032}, "sites": [["Ca", "2d", "1/3", "2/3", 0.1366], ["Au", "1a", 0, 0, 0], ["Zn", "6i", 0.1766, 0.8234, 0.658]], "relaxed_in": "r²SCAN", "starting_structure": "a calculated one from the Alexandria database"}, "values": {"mean_charges_e": {"Ca": 1.37, "Au": -1.35, "Zn": -0.23}, "mean_basin_volumes_Å3": {"Ca": 14.0, "Au": 28.1, "Zn": 18.2}}, "ground_state": {"method": "r²SCAN", "program": "our DFT code", "energy_above_hull_meV_per_atom": 57, "magnetic_order": "none"}, "run_times": {"this_property": ["Our DFT code, r²SCAN single point with Bader charges (9 atoms, 675 k-points): 23 s on 4 vCPUs (AMD EPYC)."]}}